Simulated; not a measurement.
{"formula": "Sr3Te2S", "space_group": "I4/mmm", "property": "point defect", "of": {"defect": "N on Te's site"}, "method": {"name": "HSE06 supercell at one k-point, with the atoms held where r²SCAN+rVV10 left them after a search in PBEsol, and corrected for its size", "program": "VASP 6.6.1, with our DFT code for the band gap and the permittivities, and pydefect 0.10.1 for the correction"}, "notes": ["Charges from +3 to −1 were calculated, in a supercell of 54 atoms whose images lie 13.7 Å apart. There, at one mean-value k-point, away from Γ, VASP relaxed 15 defect structures with PBEsol, and then, with r²SCAN+rVV10, the best at each charge that the defect held. A relaxation stops, often at its first step in the second functional, once it is predicted to gain under 4 meV more in the first or 8 meV in the second, and that gain is counted. One that runs out of steps may have up to 50 meV left. The size correction (after Kumagai and Oba) uses a static permittivity of 10.3 to 15.3 by axis.", "Only the nearest neighbours are listed, so longer bonds may be left out.", "The remaining notes are on the crystal's structure and ground state.", "The gap in r²SCAN+rVV10 is typically 20 to 30% too narrow, by our tests.", "With spin–orbit coupling a gap in r²SCAN+rVV10 is usually too narrow, so it needn't be nearer the real one than the gap without."], "caution": "Some of these results are doubtful; see the notes after them.", "values": {"host_band_gap_eV": 2.5, "stable_charges": [0, -1], "transition_levels": [{"charges": "0/-1", "above_valence_band_eV": 1.19, "below_conduction_band_eV": 1.31}]}, "structure": {"cell": {"a": 4.589, "c": 19.305}, "sites": [["Sr", "2a", 0, 0, 0], ["Sr", "4e", 0, 0, 0.3433], ["Te", "4e", 0, 0, 0.168], ["S", "2b", 0, 0, 0.5]], "relaxed_in": "r²SCAN+rVV10", "starting_structure": "a calculated one from the Alexandria database"}, "ground_state": {"method": "r²SCAN+rVV10", "program": "our DFT code", "energy_above_hull_meV_per_atom": 64, "magnetic_order": "none"}, "notes_on_the_results": {"notes": ["VASP then ran HSE06 on two of the defect's structures and on the perfect cell, with the atoms held. Those are the states that were stable in r²SCAN or might become so, and the hybrid hasn't tested any other charge. The valence-band top is the perfect cell's highest level, moved by r²SCAN's step from its k-point to the true top, and the gap of 2.5 eV is HSE06's by our DFT code. These values leave out spin–orbit coupling, which narrows the ground state's gap by 0.26 eV.", "As the Fermi level rises through the gap, the defect's charge goes from 0 to −1. (0/−1) lies 1.19 eV above the valence-band top and 1.31 eV below the conduction-band bottom. No positive state was found to be stable in the gap.", "Counting from the valence-band top, the study from r²SCAN+rVV10's energies, in the same gap, has (0/−1) at 1.08 eV.", "At a charge of −1, it has 5 Sr at 2.48 to 2.70 Å, where Te had 6 Sr at 3.24 to 3.38 Å (of which 1 Sr is now 4.15 Å away), and lies 0.6 Å off the site. At a charge of 0, with one unpaired electron and 89% of the atoms' spin on one N, it has 5 Sr at 2.43 to 2.96 Å, where Te had 6 Sr at 3.24 to 3.38 Å (of which 1 Sr is now 4.28 Å away), and lies 0.6 Å off the site.", "HSE06 often makes so wide a gap too narrow, by a few tenths of an eV or, in the widest, by over 2 eV, so levels may lie further from one edge or both than is given, and one just inside the true gap may be missed."], "on_the_method": {"known_error": "Only two deep acceptors' levels were checked, which were 0.06 and 0.13 eV deeper than measured."}}, "run_times": {"this_property": ["Our DFT code, r²SCAN single point, 2 runs (6 atoms): 5 s (75 k-points) and 7 s (243 k-points) on 4 vCPUs (AMD EPYC).", "Our DFT code, r²SCAN single point with band energies, 4 runs (6 atoms): from 5 s (75 k-points, bands at 6 k-points) to 10 s (75 k-points, bands at 50 k-points) on 4 vCPUs, summing to 30 s.", "Our DFT code, HSE06 single point with band energies (6 atoms, 75 k-points, bands at 3 k-points): 66 s on 16 vCPUs (Intel Xeon).", "Our DFT code, r²SCAN DFPT Γ-point phonons, permittivity and Born charges with their ground state (6 atoms, 72 k-points, further k-points of its own for the field's response): 26 s on 16 vCPUs (Intel Xeon).", "pydefect, finite-size charge corrections, 16 runs: 2 to 3 s each on 4 vCPUs, summing to 40 s.", "Its runs, timed or not, include those on the perfect crystal, and the semilocal search for the defect's structures."]}}